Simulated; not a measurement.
{"formula": "CuInS2", "space_group": "I-42d", "property": "the optical frequencies, with the atoms that move in each", "method": {"name": "lattice dynamics at Γ, starting from the crystal as relaxed in r²SCAN+D4", "program": "our DFT code", "run_in": "r²SCAN+D4", "as_run": ["Our DFT code calculated the vibrations at Γ from displacements in r²SCAN+D4, for the relaxed crystal."], "in_general": "The harmonic frequencies at the zone centre of the primitive cell are calculated in the ground state's own method and magnetic order, for a metal or an insulator. They leave out the longitudinal shift, anharmonicity and the rest of the zone, so they can't show that a crystal is stable. Against 15 or more crystals' measurements, r²SCAN's and HSE06's highest frequency was typically 2 or 3% off, more if soft. Our DFT code gives the force constants, or VASP the forces on displaced atoms, from which our own scripts take them. The scripts impose the crystal's symmetry and the acoustic sum rule, and find the modes."}, "notes": ["Our DFT code calculated the vibrations at Γ from displacements in r²SCAN+D4, for the relaxed crystal."], "values": {"lowest_optical_vibration_at_Γ_in_cm⁻¹": 71, "highest_vibration_at_Γ_without_the_longitudinal_shift_in_cm⁻¹": 326}, "structure": {"cell": {"a": 5.498, "c": 11.098}, "sites": [["Cu", "4a", 0, 0, 0], ["In", "4b", 0, 0, 0.5], ["S", "8d", 0.2213, 0.25, 0.125]], "relaxed_in": "r²SCAN+D4", "starting_structure": "a measured one from the Crystallography Open Database"}, "notes_on_the_results": {"notes": ["Optical vibrations at Γ in cm⁻¹, each with the element that has the largest share of its kinetic energy: 71 (×2, 58% Cu), 80 (53% Cu), 87 (×2, 57% In), 94 (48% Cu), 140 (×2, 68% Cu), 157 (51% Cu), 237 (73% S), 246 (×2, 77% S), 284 (100% S), 292 (100% S), 298 (×2, 81% S), 316 (×2, 86% S), 322 (100% S), 324 (89% S), 326 (87% S). In a polar crystal these are the transverse frequencies.", "Each element's frequency in cm⁻¹, if one of its atoms moved in every primitive cell, all in step, with the other atoms held, as a root mean square over sites and directions: Cu 125, In 149 and S 276. The root mean square of all the frequencies at Γ, with the three acoustic ones as zero, is 218 cm⁻¹."]}, "run_times": {"this_calculation": ["Our DFT code, r²SCAN+D4 finite-difference Γ-point phonons with their ground state (8 atoms, 245 k-points): 45 s on 16 vCPUs (AMD EPYC)."]}}